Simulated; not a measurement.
{"formula": "Li4UO5", "space_group": "I4/m", "property": "point defect", "of": {"defect": "U vacancy"}, "method": {"name": "HSE06 supercell at one k-point, with the atoms held where r²SCAN left them after a search in PBEsol, and corrected for its size", "program": "VASP 6.6.1, with our DFT code for the band gap and the permittivities, and pydefect 0.10.1 for the correction"}, "notes": ["Charges from +2 to −6 were calculated, in a supercell of 80 atoms whose images lie 9.5 Å apart. There, at one mean-value k-point, away from Γ, VASP relaxed 63 defect structures with PBEsol, and then, with r²SCAN, the best at each charge that the defect held. A relaxation stops, often at its first step in the second functional, once it is predicted to gain under 4 meV more in the first or 8 meV in the second, and that gain is counted. One that runs out of steps may have up to 50 meV left. The size correction (after Kumagai and Oba) uses a static permittivity of 13 to 22 by axis.", "The remaining notes are on the crystal's structure and ground state.", "Where empty 5f levels set the gap, that in r²SCAN can be far narrower than a hybrid functional's, and we haven't tested it against measurement.", "With spin–orbit coupling a gap in r²SCAN is usually too narrow, so it needn't be nearer the real one than the gap without."], "caution": "Some of these results are doubtful; see the notes after them.", "values": {"stable_charges": null, "transition_levels": null}, "structure": {"cell": {"a": 6.689, "c": 4.44}, "sites": [["Li", "8h", 0.1854, 0.4191, 0], ["U", "2a", 0, 0, 0], ["O", "2b", 0, 0, 0.5], ["O", "8h", 0.0868, 0.7112, 0]], "relaxed_in": "r²SCAN", "starting_structure": "a calculated one from the Materials Project"}, "ground_state": {"method": "r²SCAN", "program": "our DFT code", "energy_above_hull_meV_per_atom": 0, "magnetic_order": "none"}, "notes_on_the_results": {"notes": ["VASP then ran HSE06 on ten of the defect's structures and on the perfect cell, with the atoms held. Those are the states that were stable in r²SCAN or might become so, and the hybrid hasn't tested any other charge. The valence-band top is the perfect cell's highest level, moved by r²SCAN's step from its k-point to the true top, and the gap of 4.0 eV is HSE06's by our DFT code. These values leave out spin–orbit coupling, which narrows the ground state's gap by 0.42 eV.", "Its levels in HSE06 aren't settled, since not every run finished soundly.", "Counting from the valence-band top, the study from r²SCAN's energies, in the same gap, has (+2/+1) at 0.24 eV; (+1/0) at 1.57 eV; (0/−1) at 1.89 eV; (−1/−2) at 2.40 eV; (−2/−3) at 2.68 eV; (−3/−4) at 3.18 eV; (−4/−5) at 3.28 eV; (−5/−6) at 3.72 eV.", "These further numbers aren't settled. By HSE06's own states, at +1, 0, −1, −2, −3, −4, −5 and −6, (+1/0) lies 1.56 eV above the valence-band top, (0/−1) lies 1.81 eV above the valence-band top, (−1/−2) lies 1.69 eV below the conduction-band bottom, (−2/−3) lies 1.04 eV below the conduction-band bottom, (−3/−4) lies 1.01 eV below the conduction-band bottom, (−4/−5) lies 0.54 eV below the conduction-band bottom and (−5/−6) lies 0.24 eV below the conduction-band bottom.", "The remaining notes are on the crystal's structure and ground state.", "Learned potentials relaxed some other structures of this formula and put them higher, and DFT didn't calculate them, so one may still be lower."], "on_the_method": {"known_error": "This sort of defect wasn't checked systematically, but donors' levels deeper than 0.1 eV were 0.3 eV from measured ones on average, and anion vacancies' 0.5 eV."}}, "run_times": {"this_property": ["Our DFT code, r²SCAN single point (10 atoms, 96 k-points): 4 s on 4 vCPUs (AMD EPYC).", "Our DFT code, HSE06 single point with band energies (10 atoms, 5×5×5 k-mesh, bands at 5 k-points): 42 s on 16 vCPUs (AMD EPYC).", "Our DFT code, r²SCAN single point with band energies (10 atoms, 7×7×7 k-mesh, bands at 4 k-points): 9 s on 4 vCPUs (AMD EPYC).", "Our DFT code, r²SCAN DFPT Γ-point phonons, permittivity and Born charges with their ground state (10 atoms, 160 k-points, 640-point k-mesh for the field's response in a reduced basis, 1,024-point k-mesh for the sum of the electric susceptibility): 1.9 min on 16 vCPUs (AMD EPYC).", "pydefect, finite-size charge corrections, 85 runs: 2 to 3 s each on 4 vCPUs, summing to 3.1 min.", "Its runs, timed or not, include those on the perfect crystal, and the semilocal search for the defect's structures."]}}